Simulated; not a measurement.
{"material": "Pm-3n Nb₃Au(100) on I4/mcm Zr₂Ni(101)", "family": "joints between two conductors", "design": {"substrate": "Zr2Ni", "film": "Nb3Au", "fit": 1}, "method": "One abrupt interface between two stoichiometric slabs in vacuum, at 0 K, with the film strained to the substrate. Indices are on the axes of each space group's standard setting. Each crystal was relaxed beforehand in r²SCAN+rVV10 in VASP. The learned potential PET-MAD ranked its faces and endings, and with D3 chose the arrangement, and but for magnetic metals and some other magnets set the film's thinning and inner displacements and each slab's far face, which DFT holds as they are. r²SCAN+rVV10 in our DFT code (PAW, 480 eV, dipole correction) relaxed up to 6 Å on each side of the interface, and the same atoms of each slab alone, for up to three pairs of endings. The values are those of the pair with the highest work of separation less the cost of its two cuts, which is the potential's less what the bare slabs gain in DFT.", "check_against_measurements": {"summary": "The works were compared with published values for 30 pairs. The 6 pairs of solid elements, whose values rest on estimated surface energies, were 0.27 J/m² off (root mean square), but the 24 of a metal on a carbide, nitride or boride, mostly measured as liquid drops and then raised by 28% (the median by which the solid metals' calculated surface energies exceed their liquids' measured surface tensions), were 1.3 J/m² too high on average, and their differences hardly beat predicting none (1.15 against 1.26 J/m²). The work functions of 41 faces, nearly all of elements, were 0.31 eV off, and 0.11 eV too low on average. Works between other compounds, and the distance, are unchecked. About a fifth of the library was added after this comparison: most of its magnets, ordered alloys and semimetals, every crystal of over 24 atoms, and those with Pr, Nd or a noble gas.", "properties": {"work of separation": {"bar": "missed, with an error in a change of 1.18 J/m², against a bar of 0.45 and 1.44 for predicting no change", "least_change_taken_as_resolved": "1.45 J/m²"}, "contact potential": {"bar": "missed, with an error in a change of 0.41 eV, against a bar of 0.30 and 0.82 for predicting no change", "least_change_taken_as_resolved": "0.45 eV"}}}, "warnings": ["Nothing tests how far the two crystals would react in time, or whether this interface could be grown. Other faces, endings or oxygen contents can give very different values."], "substrate": {"formula": "Zr2Ni", "space_group": "I4/mcm", "lattice_lengths_A": [6.451, 6.451, 5.235], "face": "(101)", "cells_in_the_ending": 1, "outer_planes_before_relaxing": "Zr, Ni at 0.3 Å, Zr at 0.7 Å, Zr at 2.0 Å", "on_the_relaxed_bare_face": "each element's outermost atom lies at a depth of 0.0 Å for Zr and 0.4 Å for Ni", "bare_work_function_eV": 3.61}, "film": {"formula": "Nb3Au", "space_group": "Pm-3n", "lattice_lengths_A": [5.203, 5.203, 5.203], "face": "(100)", "cells_in_the_ending": 1, "outer_planes_before_relaxing": "Nb₂Au, Nb at 1.3 Å, Nb₂Au at 2.6 Å", "on_the_relaxed_bare_face": "each element's outermost atom lies at a depth of 0.0 Å for Au and 0.2 Å for Nb", "note": "The lattice lengths are the unstrained crystal's, and the bare levels the strained film's.", "bare_work_function_eV": 4.57}, "fit": "4 cells of Nb₃Au(100) on 4 of Zr₂Ni(101), with [010] along [1-1-1], in 107.2 Å² and 152 atoms; the film is strained by +1.1% and −2.1% in the plane and +0.5% along its normal", "values": {"work_of_separation_J_per_m2": 4.03, "shortest_distance_across_A": 2.44, "contact_potential_eV": 0.96}, "standard_errors": {"work_of_separation_J_per_m2": 0.06, "contact_potential_eV": 0.37, "shortest_distance_across_A": 0.04}, "definitions": {"work_of_separation_J_per_m2": "The energy to part the interface into two relaxed slabs, with the film still strained.", "shortest_distance_across_A": "The shortest distance between an atom of the substrate and one of the film.", "contact_potential_eV": "The film's work function less the substrate's, on the bare faces that join.", "standard_errors": "Rough allowances for tied endings, a field in a slab, charge in r²SCAN's bands or a semimetal's gap on the k-mesh. They aren't statistical, and leave out the method's own error."}, "search": ["the learned potential PET-MAD, with D3's dispersion, relaxed 32 placings of 2 pairs of endings, and has a work of separation of 4.16 J/m² for this one", "Zr₂Ni ends, before relaxing and in one cell of its face, in Zr, Ni at 0.3 Å, Zr at 0.7 Å, Zr at 2.0 Å", "Nb₃Au ends, before relaxing and in one cell of its face, in Nb₂Au, Nb at 1.3 Å, Nb₂Au at 2.6 Å"], "other_endings": ["in the same DFT with Nb₃Au ending in Nb, Nb₂Au at 1.3 Å, Nb at 2.6 Å, which ranks 0.10 J/m² behind: contact potential +0.22 eV and work of separation 3.91 J/m², with a bare work function of 3.83 eV for Nb₃Au and Nb–Ni nearest across (its joined cell's furthest atom, of Zr, moved 0.93 Å)", "another pair of endings ties with the first, in this ranking or in the potential's alone, so its values could have come first"], "bonding": "shortest distance across 2.44 Å (Nb–Ni, the film's atom first); contacts within 1.17 times their covalent radii and 0.7 Å of both atoms' shortest: Nb–Ni 7.5 per nm² at 2.44–3.03 Å, Au–Zr 12.1 per nm² at 2.73–3.46 Å, Nb–Zr 15.9 per nm² at 2.77–3.37 Å, Au–Ni 1.9 per nm² at 2.89 Å", "structure": {"cell_A": [[5.259, 0.0, 0.0], [-0.048, 20.38, 0.0], [0.0, 0.0, 38.4]], "symbols": "Zr Ni Zr Zr Ni Zr Zr Ni Zr Zr Ni Zr Zr Ni Zr Zr Ni Zr Zr Ni Zr Zr Ni Zr Zr Ni Zr Zr Ni Zr Zr Ni Zr Zr Ni Zr Zr Ni Zr Zr Ni Zr Zr Ni Zr Zr Ni Zr Zr Ni Zr Zr Ni Zr Zr Ni Zr Zr Ni Zr Zr Ni Zr Zr Ni Zr Zr Ni Zr Zr Ni Zr Nb Nb Nb Au Nb Nb Nb Au Nb Nb Nb Au Nb Nb Nb Au Nb Nb Nb Au Nb Nb Nb Au Nb Nb Nb Au Nb Nb Nb Au Nb Nb Nb Au Nb Nb Nb Au Nb Nb Nb Au Nb Nb Nb Au Nb Nb Nb Au Nb Nb Nb Au Nb Nb Nb Au Nb Nb Nb Au Nb Nb Nb Au Nb Nb Nb Au Nb Nb Nb Au Nb Nb Nb Au", "substrate_atoms": 72, "positions_from_the_learned_potential_A": [[4.65, 4.86, 7.19], [0.67, 0.41, 7.51], [1.94, 2.84, 7.8], [4.48, 2.16, 9.09], [0.53, 4.5, 9.42], [1.89, 0.15, 9.76], [1.92, 2.82, 11.12], [4.54, 3.53, 11.49], [4.58, 0.8, 11.83], [1.87, 0.15, 13.16], [3.21, 2.54, 13.55], [0.57, 3.24, 13.9], [4.43, 0.8, 15.25], [1.79, 1.54, 15.56], [3.18, 3.93, 16.01], [0.41, 3.18, 17.2], [0.28, 0.49, 17.76], [2.77, 1.1, 17.89], [0.7, 9.96, 7.19], [1.97, 5.5, 7.51], [3.24, 7.93, 7.8], [0.53, 7.25, 9.09], [1.83, 9.59, 9.42], [3.19, 5.24, 9.76], [3.22, 7.92, 11.12], [0.58, 8.62, 11.49], [0.62, 5.9, 11.83], [3.23, 5.24, 13.17], [4.64, 7.63, 13.53], [2.05, 8.3, 13.86], [0.78, 5.9, 15.18], [3.48, 6.59, 15.56], [4.9, 9.01, 15.93], [2.34, 8.26, 17.19], [2.41, 5.64, 17.87], [5.14, 6.39, 17.81], [2.0, 15.05, 7.19], [3.27, 10.6, 7.51], [4.54, 13.03, 7.8], [1.83, 12.35, 9.09], [3.13, 14.69, 9.42], [4.5, 10.34, 9.76], [4.52, 13.01, 11.12], [1.88, 13.72, 11.49], [1.92, 10.99, 11.83], [4.57, 10.33, 13.15], [0.65, 12.73, 13.49], [3.24, 13.39, 13.84], [2.07, 10.96, 15.21], [4.75, 11.73, 15.49], [0.64, 14.02, 15.92], [3.24, 13.4, 17.13], [3.61, 10.82, 17.4], [0.98, 11.26, 18.06], [3.3, 20.15, 7.19], [4.57, 15.69, 7.51], [0.58, 18.12, 7.8], [3.13, 17.44, 9.09], [4.43, 19.78, 9.42], [0.54, 15.43, 9.76], [0.57, 18.11, 11.12], [3.19, 18.81, 11.49], [3.22, 16.09, 11.83], [0.54, 15.42, 13.16], [1.84, 17.82, 13.51], [4.44, 18.51, 13.87], [3.11, 16.06, 15.2], [0.53, 16.79, 15.54], [1.7, 19.15, 15.9], [4.29, 18.5, 17.14], [4.39, 15.86, 17.4], [1.64, 16.29, 18.03], [1.45, 0.84, 31.21], [4.09, 2.1, 29.99], [4.05, 20.0, 29.99], [1.46, 3.4, 30.18], [1.46, 0.85, 28.77], [2.76, 3.4, 27.49], [0.15, 3.41, 27.5], [4.09, 0.86, 27.42], [1.46, 0.86, 26.17], [4.08, 2.14, 24.85], [4.05, 19.97, 24.85], [1.45, 3.41, 24.85], [1.56, 0.87, 23.48], [2.83, 3.41, 22.31], [0.23, 3.46, 22.19], [4.21, 0.87, 22.35], [1.65, 0.9, 20.82], [4.37, 2.16, 19.9], [4.33, 19.98, 19.84], [1.67, 3.46, 19.59], [1.41, 16.13, 31.21], [4.05, 17.38, 29.99], [4.06, 14.9, 29.99], [1.42, 18.68, 30.18], [1.43, 16.14, 28.77], [2.73, 18.69, 27.49], [0.11, 18.69, 27.5], [4.06, 16.14, 27.42], [1.42, 16.15, 26.17], [4.05, 17.43, 24.85], [4.06, 14.88, 24.85], [1.42, 18.7, 24.85], [1.48, 16.16, 23.48], [2.81, 18.73, 22.21], [0.23, 18.72, 22.18], [4.13, 16.16, 22.29], [1.52, 16.26, 20.88], [4.2, 17.39, 19.8], [4.17, 14.89, 19.67], [1.66, 18.87, 19.17], [1.42, 11.03, 31.21], [4.06, 12.29, 29.99], [4.07, 9.81, 29.99], [1.44, 13.59, 30.18], [1.44, 11.04, 28.77], [2.74, 13.59, 27.49], [0.12, 13.6, 27.5], [4.07, 11.05, 27.42], [1.44, 11.05, 26.17], [4.06, 12.33, 24.85], [4.07, 9.78, 24.85], [1.43, 13.6, 24.85], [1.34, 11.07, 23.49], [2.71, 13.67, 22.21], [0.11, 13.59, 22.25], [3.95, 11.04, 22.29], [1.3, 11.11, 20.91], [3.94, 12.31, 19.82], [3.79, 9.82, 19.63], [1.44, 13.7, 19.52], [1.43, 5.94, 31.21], [4.08, 7.19, 29.99], [4.08, 4.71, 29.99], [1.45, 8.49, 30.18], [1.45, 5.95, 28.77], [2.75, 8.5, 27.49], [0.14, 8.5, 27.5], [4.08, 5.95, 27.42], [1.45, 5.96, 26.17], [4.07, 7.24, 24.85], [4.08, 4.69, 24.85], [1.44, 8.51, 24.85], [1.39, 5.97, 23.46], [2.59, 8.5, 22.19], [-0.01, 8.53, 22.34], [4.02, 5.95, 22.31], [1.3, 5.98, 20.76], [3.67, 7.28, 19.91], [4.09, 4.67, 19.73], [1.04, 8.61, 19.64]], "relaxed_positions_A": [[4.65, 4.86, 7.19], [0.67, 0.41, 7.51], [1.94, 2.84, 7.8], [4.48, 2.16, 9.09], [0.53, 4.5, 9.42], [1.89, 0.15, 9.76], [1.92, 2.82, 11.12], [4.54, 3.53, 11.49], [4.58, 0.8, 11.83], [1.86, 0.17, 13.14], [3.2, 2.55, 13.55], [0.58, 3.25, 13.87], [4.38, 0.8, 15.23], [1.76, 1.52, 15.55], [3.14, 3.89, 15.98], [0.37, 3.13, 17.17], [0.24, 0.48, 17.67], [2.69, 1.08, 17.93], [0.7, 9.96, 7.19], [1.97, 5.5, 7.51], [3.24, 7.93, 7.8], [0.53, 7.25, 9.09], [1.83, 9.59, 9.42], [3.19, 5.24, 9.76], [3.22, 7.92, 11.12], [0.58, 8.62, 11.49], [0.62, 5.9, 11.83], [3.24, 5.25, 13.18], [4.68, 7.63, 13.54], [2.11, 8.31, 13.86], [0.82, 5.91, 15.16], [3.57, 6.55, 15.6], [4.99, 8.99, 15.97], [2.44, 8.28, 17.15], [2.6, 5.62, 17.81], [5.42, 6.32, 17.89], [2.0, 15.05, 7.19], [3.27, 10.6, 7.51], [4.54, 13.03, 7.8], [1.83, 12.35, 9.09], [3.13, 14.69, 9.42], [4.5, 10.34, 9.76], [4.52, 13.01, 11.12], [1.88, 13.72, 11.49], [1.92, 10.99, 11.83], [4.6, 10.33, 13.17], [0.65, 12.72, 13.5], [3.25, 13.39, 13.84], [2.09, 10.95, 15.21], [4.77, 11.72, 15.51], [0.62, 14.0, 15.95], [3.19, 13.39, 17.13], [3.62, 10.81, 17.41], [0.98, 11.24, 18.07], [3.3, 20.15, 7.19], [4.57, 15.69, 7.51], [0.58, 18.12, 7.8], [3.13, 17.44, 9.09], [4.43, 19.78, 9.42], [0.54, 15.43, 9.76], [0.57, 18.11, 11.12], [3.19, 18.81, 11.49], [3.22, 16.09, 11.83], [0.54, 15.42, 13.15], [1.82, 17.81, 13.51], [4.42, 18.51, 13.84], [3.09, 16.04, 15.18], [0.49, 16.78, 15.53], [1.63, 19.14, 15.86], [4.19, 18.49, 17.09], [4.34, 15.86, 17.41], [1.57, 16.32, 18.01], [1.43, 0.88, 31.22], [4.07, 2.13, 30.01], [4.03, 20.03, 30.0], [1.44, 3.43, 30.19], [1.44, 0.89, 28.78], [2.74, 3.44, 27.5], [0.13, 3.44, 27.51], [4.07, 0.89, 27.43], [1.44, 0.9, 26.18], [4.06, 2.18, 24.86], [4.03, 20.01, 24.86], [1.43, 3.45, 24.86], [1.53, 0.9, 23.53], [2.82, 3.43, 22.33], [0.22, 3.47, 22.16], [4.19, 0.89, 22.34], [1.63, 0.91, 20.88], [4.38, 2.2, 19.89], [4.3, 20.0, 19.82], [1.68, 3.51, 19.54], [1.39, 16.17, 31.22], [4.03, 17.42, 30.01], [4.04, 14.94, 30.0], [1.4, 18.72, 30.19], [1.41, 16.17, 28.78], [2.71, 18.73, 27.5], [0.09, 18.73, 27.51], [4.04, 16.18, 27.43], [1.4, 16.19, 26.18], [4.03, 17.46, 24.86], [4.04, 14.91, 24.86], [1.4, 18.73, 24.86], [1.46, 16.19, 23.51], [2.8, 18.74, 22.3], [0.22, 18.75, 22.08], [4.13, 16.17, 22.3], [1.5, 16.27, 20.92], [4.17, 17.41, 19.78], [4.07, 14.92, 19.68], [1.65, 18.88, 19.2], [1.4, 11.07, 31.22], [4.04, 12.32, 30.01], [4.05, 9.84, 30.0], [1.42, 13.62, 30.19], [1.42, 11.08, 28.78], [2.72, 13.63, 27.5], [0.1, 13.63, 27.51], [4.05, 11.08, 27.43], [1.42, 11.09, 26.18], [4.04, 12.37, 24.86], [4.05, 9.82, 24.86], [1.41, 13.64, 24.86], [1.34, 11.09, 23.52], [2.7, 13.69, 22.18], [0.1, 13.62, 22.25], [3.94, 11.06, 22.3], [1.31, 11.12, 20.95], [3.92, 12.33, 19.82], [3.79, 9.84, 19.64], [1.36, 13.71, 19.48], [1.42, 5.98, 31.22], [4.06, 7.23, 30.01], [4.06, 4.75, 30.0], [1.43, 8.53, 30.19], [1.43, 5.98, 28.78], [2.73, 8.54, 27.5], [0.12, 8.54, 27.51], [4.06, 5.99, 27.43], [1.43, 6.0, 26.18], [4.05, 7.27, 24.86], [4.06, 4.72, 24.86], [1.42, 8.54, 24.86], [1.37, 6.0, 23.52], [2.59, 8.53, 22.16], [-0.0, 8.54, 22.35], [4.0, 5.97, 22.31], [1.32, 6.0, 20.85], [3.69, 7.29, 19.88], [4.11, 4.71, 19.72], [1.05, 8.6, 19.61]], "largest_force_eV_per_A": 0.053}, "run_times": ["structure search with the learned potential PET-MAD and D3 (152 atoms): 217 s on 16 vCPUs (AMD EPYC).", "r²SCAN+rVV10 relaxation of a slab in our DFT code, 5 runs (72 to 152 atoms): 162 to 1,601 s each on 16 vCPUs (AMD EPYC).", "r²SCAN+rVV10 single point of a slab in our DFT code, 2 runs (152 atoms): 216 to 262 s each on 60 vCPUs (Intel Xeon).", "r²SCAN+rVV10 single point of a slab in our DFT code, 3 runs (72 to 80 atoms): 86 to 111 s each on 16 vCPUs (AMD EPYC, Intel Xeon)."]}